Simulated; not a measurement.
{"formula": "CaSiB", "space_group": "P-6m2", "property": "electric field gradients and quadrupole couplings", "method": {"name": "r²SCAN", "program": "dft", "known_error": "In our tests on 74 crystals, 83 quadrupole couplings of various elements lay typically 10% from the measured ones, and within 25% four times in five, though small ones can be far off."}, "notes": ["The gradients are for atoms at rest. Vzz is the tensor's principal value of largest size. A coupling is the size of eQVzz/h, for the isotope's tabulated quadrupole moment Q (Stone, IAEA, INDC(NDS)-0833, 2021)."], "caution": "Some of these results are doubtful; see the notes after them.", "values": {"sites": {"Ca": {"Vzz_1e21_V_per_m2": 0.11, "asymmetry": 0.0, "isotope": "43Ca", "quadrupole_coupling_size_MHz": 0.108, "highest_NQR_line_MHz": 0.023}, "Si": {"Vzz_1e21_V_per_m2": 0.53, "asymmetry": 0.0}, "B": {"Vzz_1e21_V_per_m2": 0.46, "asymmetry": 0.0, "Vzz_axis": "along c", "isotope": "11B", "quadrupole_coupling_size_MHz": 0.453, "highest_NQR_line_MHz": 0.226}}}, "structure": {"cell": {"a": 3.55, "c": 4.364}, "sites": [["Ca", "1a", 0, 0, 0], ["Si", "1d", "1/3", "2/3", 0.5], ["B", "1f", "2/3", "1/3", 0.5]], "relaxed_in": "r²SCAN", "starting_structure": "a calculated one from the Alexandria database"}, "ground_state": {"method": "r²SCAN", "program": "dft", "energy_above_hull_meV_per_atom": 97, "magnetic_order": "none"}, "notes_on_the_results": {"notes": ["By Löwdin's projections, B's p orbital along the axis of Vzz holds 0.98 electrons, and the two across it 0.95 each on average. These counts move charge from anions to cations, so they compare only between sites with like neighbours, and to about 0.03 electron. In our tests an imbalance of under 0.2 electron followed the gradient poorly.", "At Ca and Si, a coarser mesh of k-points may change the gradient by up to a quarter, or by 0.04 × 10²¹ V/m² where it is small."]}, "run_times": {"this_property": ["r²SCAN single point with electric field gradients (3 atoms, 24,986 k-points): 11 s on 16 vCPUs (Intel Xeon).", "r²SCAN single point with electric field gradients (3 atoms, 10,051 k-points): 14 s on 4 vCPUs (Intel Xeon).", "r²SCAN single point (3 atoms, 5,415 k-points): 17 s on 4 vCPUs (Intel Xeon).", "Together these used 5.0 vCPU-minutes."]}}